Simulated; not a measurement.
{"material": "amorphous SiO₂/largely crystalline HfO₂ with an oxide layer of 75% La and 25% B", "family": "dipole layers between amorphous silica and largely crystalline hafnia", "design": {"dopant": "B", "codopant": "La", "share": 75}, "added_cations_1e14_per_cm2": {"B": 1.81, "La": 5.44}, "method": "Learned potentials made this structure. NEP89 quenched the two films, and PET-MAD relaxed them, and then, with every mass set to 25 u, melted the middle of the stack at 5000 K, held it at 3200 K for 4.5 ps, cooled it to 1400 K in 9 ps and then to 100 K, and relaxed it. r²SCAN at 500 eV (PAW, Γ point, dipole correction) then relaxed it for up to 12 steps, towards 0.12 eV/Å. Atoms tagged 0 stayed where the potentials put them, and those tagged 2 moved as one body. The undoped stacks' and crystalline oxides' values were calculated beforehand in the DFT code, with the same PAW files. A threshold shift is the vacuum step of a blank, which is the same stack with a layer of HfO₂, less this stack's.", "check_against_measurements": "This method missed its check: for six elements, differences between mean shifts were 0.32 V off, where 0.25 was allowed and predicting no change gives 0.44. That supports a large change's direction, and not its size. The other quantities are unchecked.", "limits": "There is no silicon channel, gate metal or fixed charge, and the layer was put at the interface by hand. The potentials have no explicit long-range electrostatics. PET-MAD's energies favour large dipoles more than r²SCAN's do, so it probably exaggerates differences between layers. The slab's free faces can set its gap. The melt's height is fixed by an assumed volume for each oxide, which the added thickness mostly repeats.", "note": "This is one small glass. Its step scatters from glass to glass by 0.6 to 1.2 V, depending on the layer, so only the mean of many is a prediction. A state's shares are as the DFT code divides it among the atoms, and another division would give other shares.", "zero_of_the_shifts": "The blank only adds HfO₂ to HfO₂, which should shift nothing, yet its vacuum step lies 0.26 ± 0.05 V from that of the stack with no layer, for an unknown cause. So the zero of these shifts is unsure by about that much, and those from the blank were mostly more negative than the measured ones.", "threshold_shift_of_all_cells_V": {"mean": -0.609, "standard_error": 0.068, "cells": 127, "mean_from_the_stack_with_no_layer": -0.345}, "r2SCAN": {"vacuum_step_hafnia_less_silica_eV": -0.84, "slab_gap_eV": 4.121, "highest_filled_state_shares": {"Si": 0.0, "O": 0.94, "Hf": 0.03, "La": 0.03, "B": 0.0}, "lowest_empty_state_shares": {"Si": 0.0, "O": 0.39, "Hf": 0.59, "La": 0.02, "B": 0.0}, "threshold_shift_V": -1.012, "largest_force_left_eV_per_angstrom": 0.11, "dopants": {"B": {"effective_coordination_number": 2.96, "oxygen_bond_angstrom": 1.373, "share_of_its_oxygens_on_Si": 0.0, "share_of_its_oxygens_on_Hf": 0.83}, "La": {"effective_coordination_number": 4.98, "oxygen_bond_angstrom": 2.414, "share_of_its_oxygens_on_Si": 0.45, "share_of_its_oxygens_on_Hf": 0.59}}, "Si_O_Si_bridges": 43, "oxygens_on_one_Si": 10, "O_O_bonds": 0}, "structure_from_the_learned_potentials": {"cell_angstrom": [10.5, 10.5, 29.0], "elements": "Si Si Si O O O O O Si O O O O O O O O O Si O Si O O O Si O O O O O Si O Si O O Si Si O Si Si Si O O O Si O O O Si O O Si O Si Si O O O O O O O O Si O O O Si Si O Si Si Hf O O Hf Hf O Hf O O O O O O Hf O Hf O Hf Hf O O Hf Hf O O O O Hf O O Hf O O O O Hf Hf Hf O Hf O O O O O Hf O O O O O Hf O Hf Hf O Hf O O O Hf O Hf O O O O O Hf O O O O O O La O B La O O O O O B La O La La O La O", "tags": "10100011001001011011010010101011010110001111011001101101000110010101100012212221222112122222121212221112112111221111212111212122111122222121112111111111111111111111", "positions_angstrom": [[4.899, 8.276, 11.233], [5.356, 6.507, 5.796], [5.617, 1.433, 9.098], [4.18, 5.397, 5.635], [1.628, 4.806, 5.563], [1.114, 8.47, 7.73], [4.677, 1.804, 10.404], [9.797, 6.665, 20.133], [8.049, 5.33, 6.008], [6.78, 2.412, 8.461], [2.57, 2.858, 11.772], [6.089, 2.103, 5.944], [2.906, 4.525, 7.859], [6.64, 4.657, 11.746], [0.042, 10.028, 5.931], [8.734, 2.919, 11.189], [5.396, 6.954, 11.981], [6.75, 5.894, 5.202], [3.258, 5.499, 9.164], [5.77, 9.539, 11.849], [1.043, 8.726, 6.138], [5.426, 8.149, 9.706], [2.514, 9.02, 5.578], [9.442, 9.755, 8.264], [0.634, 1.873, 9.356], [4.476, 9.098, 7.482], [3.297, 8.421, 11.282], [7.927, 3.803, 6.516], [2.647, 0.33, 11.643], [8.487, 1.21, 6.713], [9.59, 4.132, 10.511], [2.216, 1.639, 9.49], [0.017, 8.71, 8.888], [9.854, 5.183, 11.683], [3.513, 2.834, 5.922], [3.104, 1.671, 10.83], [9.31, 1.44, 11.659], [0.571, 7.324, 5.477], [4.574, 1.642, 6.295], [4.758, 7.742, 8.316], [5.279, 5.381, 11.463], [10.214, 0.978, 10.373], [6.522, 0.153, 9.587], [7.892, 0.629, 11.854], [0.358, 5.767, 5.916], [0.312, 3.413, 9.716], [0.902, 9.048, 10.231], [5.62, 6.753, 7.378], [9.351, 6.058, 8.442], [2.281, 5.242, 10.489], [8.761, 4.915, 9.378], [4.083, 9.208, 5.901], [4.738, 5.304, 9.882], [2.548, 4.488, 11.998], [9.804, 0.37, 7.135], [9.758, 7.341, 9.343], [4.896, 7.964, 5.177], [0.142, 5.61, 7.537], [4.504, 1.344, 7.9], [8.135, 8.755, 11.04], [1.755, 6.878, 15.029], [0.369, 1.413, 7.84], [4.37, 0.25, 5.477], [4.105, 10.123, 15.754], [9.456, 5.36, 5.181], [1.062, 8.981, 12.758], [3.315, 7.041, 8.482], [1.967, 9.349, 11.503], [7.129, 9.994, 10.948], [8.207, 6.273, 7.328], [3.06, 4.377, 6.236], [7.349, 2.369, 6.924], [1.673, 4.953, 15.35], [9.899, 5.252, 23.767], [6.403, 8.059, 23.822], [8.152, 5.403, 19.634], [1.153, 9.21, 23.391], [9.901, 0.002, 23.768], [8.15, 3.96, 23.396], [8.16, 6.685, 13.629], [1.151, 7.74, 22.001], [1.15, 5.216, 21.809], [2.9, 5.253, 23.763], [1.599, 4.793, 13.238], [9.661, 5.459, 14.998], [2.901, 1.377, 22.293], [0.59, 4.538, 17.084], [8.153, 9.209, 23.396], [6.398, 2.81, 23.823], [6.4, 1.373, 22.298], [1.15, 3.96, 23.391], [8.149, 2.489, 22.009], [6.415, 1.118, 20.152], [2.902, 6.627, 22.293], [8.08, 2.143, 19.437], [4.659, 10.466, 21.81], [7.945, 2.634, 17.506], [2.902, 8.063, 23.818], [4.656, 5.217, 21.811], [4.651, 3.96, 23.393], [0.808, 7.582, 17.6], [2.955, 1.24, 20.211], [1.115, 7.74, 19.488], [8.152, 7.74, 22.007], [10.456, 10.335, 15.883], [8.332, 0.314, 18.284], [8.15, 5.213, 21.813], [0.926, 3.578, 18.768], [8.901, 0.982, 16.411], [4.662, 7.39, 19.391], [4.654, 7.741, 22.005], [9.899, 1.374, 22.296], [2.519, 3.075, 15.313], [2.459, 9.343, 19.256], [4.193, 0.985, 14.843], [4.758, 2.422, 18.49], [8.15, 10.464, 21.813], [8.747, 4.235, 16.539], [6.4, 5.25, 23.77], [3.542, 5.094, 16.434], [2.527, 9.698, 15.634], [4.822, 5.36, 18.466], [1.149, 10.466, 21.809], [0.947, 8.434, 15.865], [9.904, 8.062, 23.819], [4.579, 0.436, 19.252], [4.655, 9.21, 23.394], [1.149, 2.489, 22.002], [1.142, 0.353, 19.654], [5.544, 9.145, 19.326], [6.526, 6.741, 20.141], [6.79, 3.833, 19.852], [6.402, 6.624, 22.297], [4.652, 2.491, 22.004], [9.9, 6.625, 22.295], [6.402, 0.0, 23.772], [2.902, 0.003, 23.762], [8.162, 5.746, 17.718], [2.899, 2.813, 23.817], [9.58, 7.918, 14.966], [4.624, 3.86, 19.805], [2.896, 6.844, 20.186], [9.901, 2.812, 23.82], [9.839, 1.367, 20.248], [9.749, 2.625, 15.576], [1.032, 1.73, 18.183], [10.128, 1.577, 12.989], [1.396, 1.276, 14.544], [7.515, 0.388, 15.219], [4.071, 5.912, 17.367], [8.008, 9.14, 19.753], [4.002, 7.26, 17.501], [4.422, 0.183, 17.269], [5.133, 8.986, 15.234], [10.357, 9.273, 19.681], [9.489, 3.838, 19.388], [9.127, 6.681, 14.63], [9.84, 7.505, 11.99], [4.084, 4.811, 12.398], [4.756, 2.804, 16.109], [6.99, 9.077, 14.164], [7.123, 4.041, 15.368], [8.132, 4.158, 13.337], [2.658, 4.023, 19.583]]}, "structure_after_r2SCAN": {"cell_angstrom": [10.5, 10.5, 29.0], "elements": "Si Si Si O O O O O Si O O O O O O O O O Si O Si O O O Si O O O O O Si O Si O O Si Si O Si Si Si O O O Si O O O Si O O Si O Si Si O O O O O O O O Si O O O Si Si O Si Si Hf O O Hf Hf O Hf O O O O O O Hf O Hf O Hf Hf O O Hf Hf O O O O Hf O O Hf O O O O Hf Hf Hf O Hf O O O O O Hf O O O O O Hf O Hf Hf O Hf O O O Hf O Hf O O O O O Hf O O O O O O La O B La O O O O O B La O La La O La O", "tags": "10100011001001011011010010101011010110001111011001101101000110010101100012212221222112122222121212221112112111221111212111212122111122222121112111111111111111111111", "positions_angstrom": [[4.888, 8.262, 11.247], [5.356, 6.507, 5.796], [5.602, 1.46, 9.104], [4.18, 5.397, 5.635], [1.628, 4.806, 5.563], [1.114, 8.47, 7.73], [4.656, 1.856, 10.399], [9.584, 7.236, 19.8], [8.049, 5.33, 6.008], [6.78, 2.412, 8.461], [2.504, 2.912, 11.778], [6.089, 2.103, 5.944], [2.906, 4.525, 7.859], [6.54, 4.55, 11.833], [0.042, 10.028, 5.931], [8.554, 2.883, 11.014], [5.364, 6.922, 11.953], [6.75, 5.894, 5.202], [3.254, 5.502, 9.156], [5.806, 9.508, 11.826], [1.043, 8.726, 6.138], [5.398, 8.157, 9.71], [2.514, 9.02, 5.578], [9.442, 9.755, 8.264], [0.61, 1.902, 9.351], [4.476, 9.098, 7.482], [3.288, 8.47, 11.326], [7.927, 3.803, 6.516], [2.609, 0.394, 11.621], [8.487, 1.21, 6.713], [9.461, 4.11, 10.456], [2.201, 1.724, 9.481], [0.017, 8.71, 8.888], [9.737, 5.162, 11.618], [3.513, 2.834, 5.922], [3.083, 1.738, 10.823], [9.227, 1.494, 11.581], [0.571, 7.324, 5.477], [4.574, 1.642, 6.295], [4.758, 7.742, 8.316], [5.235, 5.342, 11.494], [10.21, 0.987, 10.37], [6.484, 0.166, 9.571], [7.908, 0.547, 11.834], [0.358, 5.767, 5.916], [0.23, 3.431, 9.693], [0.911, 9.057, 10.226], [5.62, 6.753, 7.378], [9.351, 6.058, 8.442], [2.224, 5.276, 10.434], [8.682, 4.919, 9.316], [4.083, 9.208, 5.901], [4.708, 5.264, 9.896], [2.457, 4.568, 11.95], [9.804, 0.37, 7.135], [9.79, 7.327, 9.33], [4.896, 7.964, 5.177], [0.142, 5.61, 7.537], [4.504, 1.344, 7.9], [8.146, 8.734, 10.857], [1.654, 7.188, 14.741], [0.369, 1.413, 7.84], [4.37, 0.25, 5.477], [4.074, 10.64, 15.458], [9.456, 5.36, 5.181], [1.011, 9.096, 12.76], [3.315, 7.041, 8.482], [1.953, 9.398, 11.513], [7.127, 9.949, 10.878], [8.207, 6.273, 7.328], [3.06, 4.377, 6.236], [7.349, 2.369, 6.924], [1.492, 5.307, 15.221], [9.719, 5.862, 23.435], [6.223, 8.669, 23.49], [7.902, 6.012, 19.317], [0.973, 9.82, 23.059], [9.721, 0.612, 23.436], [7.97, 4.569, 23.064], [8.113, 6.867, 13.472], [0.971, 8.35, 21.669], [0.97, 5.826, 21.477], [2.72, 5.862, 23.431], [1.438, 4.933, 13.11], [9.663, 5.838, 14.922], [2.721, 1.986, 21.961], [0.493, 4.965, 17.027], [7.973, 9.819, 23.064], [6.218, 3.419, 23.491], [6.22, 1.983, 21.966], [0.97, 4.57, 23.059], [7.969, 3.098, 21.677], [6.244, 1.694, 19.832], [2.722, 7.236, 21.961], [7.917, 2.695, 19.138], [4.479, 11.075, 21.478], [7.78, 3.072, 17.226], [2.722, 8.672, 23.486], [4.476, 5.826, 21.479], [4.471, 4.57, 23.061], [0.667, 8.155, 17.219], [2.754, 1.791, 19.878], [0.903, 8.223, 19.119], [7.972, 8.349, 21.675], [10.446, 10.77, 15.558], [8.308, 0.832, 18.06], [7.97, 5.823, 21.481], [0.727, 3.925, 18.668], [8.977, 1.478, 16.196], [4.411, 8.029, 19.046], [4.474, 8.35, 21.673], [9.719, 1.984, 21.964], [2.408, 3.478, 15.205], [2.323, 9.82, 18.949], [4.136, 1.471, 14.503], [4.6, 3.023, 18.224], [7.97, 11.074, 21.481], [8.672, 4.752, 16.509], [6.22, 5.86, 23.438], [3.404, 5.573, 16.192], [2.538, 10.106, 15.251], [4.632, 5.983, 18.211], [0.969, 11.075, 21.477], [0.924, 8.86, 15.416], [9.724, 8.671, 23.487], [4.422, 1.055, 18.94], [4.475, 9.82, 23.062], [0.969, 3.099, 21.67], [1.001, 0.808, 19.308], [5.368, 9.748, 18.952], [6.317, 7.376, 19.813], [6.602, 4.418, 19.552], [6.222, 7.233, 21.965], [4.472, 3.1, 21.672], [9.72, 7.235, 21.963], [6.222, 0.61, 23.44], [2.722, 0.612, 23.43], [7.947, 6.399, 17.41], [2.719, 3.422, 23.485], [9.477, 8.27, 14.692], [4.443, 4.476, 19.522], [2.688, 7.385, 19.863], [9.721, 3.421, 23.488], [9.811, 2.138, 19.899], [9.64, 3.185, 15.353], [0.844, 2.159, 17.814], [9.998, 1.845, 12.903], [1.49, 1.687, 14.244], [7.592, 0.886, 15.007], [3.882, 6.459, 17.082], [7.796, 9.65, 19.423], [3.76, 7.81, 17.163], [4.257, 0.807, 16.953], [5.178, 9.524, 15.108], [10.192, 9.787, 19.403], [9.201, 4.458, 18.901], [9.047, 6.986, 14.47], [9.817, 7.516, 11.925], [3.976, 4.864, 12.409], [4.679, 3.331, 15.834], [7.099, 9.454, 14.13], [7.081, 4.549, 15.252], [8.212, 4.15, 13.368], [2.469, 4.518, 19.358]]}, "run_times": ["melt and quench of 2 cells with the learned potential PET-MAD, 64 runs (164 atoms): 2,073 to 5,187 s each on 4 vCPUs (AMD EPYC, Intel Xeon).", "r²SCAN relaxation, 127 runs (164 atoms): 141 to 1,256 s each on 16 vCPUs (AMD EPYC, Intel Xeon).", "HSE06 single point, 4 runs (164 atoms): 614 to 1,033 s each on 16 vCPUs (Intel Xeon)."]}